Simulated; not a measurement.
{"reaction": "MoOF4 → MoOF3 + F", "what": "Loss of F from tetrafluorooxomolybdenum as a radical, in the gas", "about": "Each species is calculated as one uncharged molecule in vacuum, in its lowest form found, whatever its form in a real solid, liquid or vapour. Molecules are chosen to fill series, and some have never been made.", "series": ["Loss of X from Mo(O)X4 as a radical, in the gas"], "method": {"program": "The DFT code, in Gaussian basis sets, with all electrons and scalar relativity (X2C).", "structures": "Shapes, conformers and spins were searched with the learned potential OrbMol-v2. The lowest few of each spin were then relaxed in PBE0-D3(BJ), which also gave the harmonic vibrations. That used x2c-TZVPPall on C and H, and the energies' basis on other atoms.", "energies": "Single points on those structures, each with a search for lower electronic states, in x2c-TZVPPall (quadruple zeta from K on) with added diffuse functions, and with no counterpoise correction. Open shells are unrestricted, and so is a singlet where that lowers it. Each species has the spin that is lowest in ωB97M-V, which is the main method. ωB97M(2) is a double hybrid. Its second-order term can fail badly for a partly filled d shell, above all in the first row.", "CCSD(T)": "On restricted Hartree–Fock orbitals, in x2c-TZVPPall, plus MP2's change on going to x2c-QZVPPall with added diffuse functions. Hf to Hg instead have cc-pwCVTZ-PP and cc-pwCVQZ-PP, with core potentials. The valence is correlated, with any shells just under it, and the rest is frozen. It isn't extrapolated to a complete basis.", "thermal_terms": "An ideal gas at 1 bar, of rigid rotors with PBE0-D3(BJ)'s unscaled harmonic vibrations. The entropy of modes under about 100 cm⁻¹ is damped by Grimme's formula. Only one conformer counts, so entropies and free energies of floppy molecules are rough. All the methods share these terms, and the spin–orbit shift.", "charges_and_bond_orders": "Intrinsic charges and spin populations come from the DFT code's own form of intrinsic atomic orbitals, and bond orders are Wiberg–Mayer indices in similar orbitals.", "spin_orbit_coupling": "Its shift is that of self-consistent two-component PBE0, in a triple-zeta basis with spin–orbit core potentials on heavy atoms. A light degenerate radical has its first-order lowering instead, and a free F, Cl or Br atom has its hydride's shift plus that lowering (an atom's from the DFT code's built-in PBE atom)."}, "check_against_measurements": "On 30 measured transition metals' bond enthalpies (nearly all to F, Cl or methyl, and none of them to Zr or Hf), ωB97M-V is off by a mean of 18 kJ/mol (4.8%), and passes the marks that were set beforehand. Its changes between like molecules are 23% off, and 47 of the 49 clear ones have the right sign. The other methods' mean errors are PBE0-D3(BJ) 3.7%, r²SCAN-D4 6.2%, ωB97M(2) 5.3%, CCSD(T) 3.8% on 25. CCSD(T)'s leaves out 1 case with a free Cu atom or opposed spins, withheld by a rule made after this check showed that such values can be far off.", "check_of_the_search": "Of 139 random reactions that were searched again, with 2.5 times the effort and other random starts, 0 of 263 species and 2 of 32 saddles came out over 4 kJ/mol lower. The largest fall in a barrier was 41 kJ/mol (13%). The reaction enthalpies moved by a mean of 0.1 kJ/mol (0.04%). That leaves out 1 whose repeat hadn't ended.", "products_less_reactants": {"enthalpy_at_298_K_kJ_per_mol": {"ωB97M-V": 416.6, "PBE0-D3(BJ)": 419.2, "r²SCAN-D4": 464.3, "ωB97M(2)": 431.3, "CCSD(T)": 422.2}, "agreement": "The 5 values agree on its sign. They span 48 kJ/mol, or 11% of ωB97M-V's.", "its_parts_kJ_per_mol": {"ωB97M-V electronic energy": 423.5, "spin–orbit shift": -2.1, "PBE0-D3(BJ) zero-point energy": -10.4, "heating to 298 K": 5.6}, "PBE0-D3(BJ)_entropy_at_298_K_J_per_mol_K": 173, "ωB97M-V_Gibbs_energy_at_1_bar_kJ_per_mol": {"298 K": 365, "500 K": 331, "700 K": 297}, "D3(BJ)_dispersion's_part_of_PBE0's_value_kJ_per_mol": 2.5}, "the_broken_bond_in_PBE0-D3(BJ)": {"ligand": "F", "distances_Å": {"Mo–F": 1.833}, "bond_order": 0.76, "relaxed_force_constant_N_per_m": 451, "ligand's_intrinsic_charge_e": -0.44, "ligand's_Bader_charge_e": -0.59, "electronic_energy_to_part_the_unrelaxed_fragments_kJ_per_mol": 498, "their_relaxation_afterwards_kJ_per_mol": {"the rest": -72, "the ligand": 0}}, "ceilings_on_the_rate": {"method": "A rough ceiling, as no path was searched: the equilibrium constant, times the rate at which the two products would rejoin if every collision of hard spheres 5 Å across did so, and at most kT/h. A barrier to rejoining, a change of spin or the need to line up makes the real rate lower, perhaps by powers of ten. It's the forward rate alone, in the high-pressure limit, so a small molecule at a reactor's pressure can be far slower, and a surface far faster. The rates aren't checked against measurements, and an error of 10 kJ/mol changes one 8-fold at 300 °C. The methods share their entropies, whose error can be tenfold too, and isn't in the spread.", "200 °C": {"log10_of_the_rate_per_s": {"ωB97M-V": -27.0, "PBE0-D3(BJ)": -27.3, "r²SCAN-D4": -32.3, "ωB97M(2)": -28.7, "CCSD(T)": -27.7}, "spread_across_methods_in_powers_of_ten": 5.3, "in_ωB97M-V": {"set_by": "the products' parting", "ΔH_kJ_per_mol": 417, "log10_of_the_prefactor_of_exp(−ΔH/RT)_per_s": 19.0}}, "300 °C": {"log10_of_the_rate_per_s": {"ωB97M-V": -19.1, "PBE0-D3(BJ)": -19.3, "r²SCAN-D4": -23.4, "ωB97M(2)": -20.4, "CCSD(T)": -19.6}, "spread_across_methods_in_powers_of_ten": 4.3, "in_ωB97M-V": {"set_by": "the products' parting", "ΔH_kJ_per_mol": 418, "log10_of_the_prefactor_of_exp(−ΔH/RT)_per_s": 19.0}}, "400 °C": {"log10_of_the_rate_per_s": {"ωB97M-V": -13.5, "PBE0-D3(BJ)": -13.7, "r²SCAN-D4": -17.2, "ωB97M(2)": -14.6, "CCSD(T)": -13.9}, "spread_across_methods_in_powers_of_ten": 3.7, "in_ωB97M-V": {"set_by": "the products' parting", "ΔH_kJ_per_mol": 418, "log10_of_the_prefactor_of_exp(−ΔH/RT)_per_s": 18.9}}}, "species": [{"species": "MoOF4", "name": "tetrafluorooxomolybdenum", "formula": "F4MoO", "spin": "singlet", "starts_relaxed": {"by the learned potential": 16, "by DFT, until clearly higher": 3}, "in_PBE0-D3(BJ)": {"bonds_to_the_centre": [{"ligand": "O", "count": 1, "distances_Å": {"Mo–O": 1.636}, "bond_order": 2.0, "relaxed_force_constant_N_per_m": 984, "ligand's_intrinsic_charge_e": -0.4}, {"ligand": "F", "count": 4, "distances_Å": {"Mo–F": 1.833}, "bond_order": 0.76, "relaxed_force_constant_N_per_m": 451, "ligand's_intrinsic_charge_e": -0.44}], "angles_degrees": {"F–Mo–F": [86, 149], "F–Mo–O": [105, 106]}, "centre's_charge_e": {"intrinsic": 2.17, "Bader": 3.05}, "dipole_moment_D": 0.14, "highest_filled_level_eV": -11.95, "orbital_gap_eV": 6.98, "zero_point_energy_kJ_per_mol": 34.2, "entropy_at_298_K_J_per_mol_K": 335, "strongest_harmonic_infrared_bands_[cm⁻¹,km/mol]": [[241, 36], [265, 11], [305, 16], [730, 618], [1117, 136]], "atoms_Å": "Mo 0.000 0.000 0.000; O 0.064 -0.917 -1.353; F -1.021 -0.949 1.190; F 1.433 -0.521 1.017; F 0.984 1.500 -0.378; F -1.471 1.074 -0.206"}}, {"species": "MoOF3", "name": "trifluorooxomolybdenum", "formula": "F3MoO", "spin": "doublet", "⟨S²⟩_in_ωB97M-V": 0.753, "starts_relaxed": {"by the learned potential": 16, "by DFT, until clearly higher": 5}, "in_PBE0-D3(BJ)": {"bonds_to_the_centre": [{"ligand": "O", "count": 1, "distances_Å": {"Mo–O": 1.646}, "bond_order": 2.01, "relaxed_force_constant_N_per_m": 929, "ligand's_intrinsic_charge_e": -0.47}, {"ligand": "F", "count": 3, "distances_Å": {"Mo–F": 1.85}, "bond_order": 0.72, "relaxed_force_constant_N_per_m": 432, "ligand's_intrinsic_charge_e": -0.5}], "angles_degrees": {"F–Mo–F": [95, 110], "F–Mo–O": [108, 123]}, "centre's_charge_e": {"intrinsic": 1.93, "Bader": 2.64}, "centre's_intrinsic_spin_population": 0.89, "dipole_moment_D": 1.33, "highest_filled_level_eV": -7.37, "orbital_gap_eV": 3.67, "zero_point_energy_kJ_per_mol": 23.8, "entropy_at_298_K_J_per_mol_K": 349, "strongest_harmonic_infrared_bands_[cm⁻¹,km/mol]": [[208, 13], [280, 10], [688, 273], [719, 144], [1083, 181]], "atoms_Å": "Mo 0.000 0.000 0.000; O -0.029 1.241 -1.081; F -0.844 0.083 1.644; F 1.765 -0.510 0.231; F -0.511 -1.547 -0.880"}}, {"species": "F", "name": "fluorine atom", "formula": "F", "smiles": "[F]", "spin": "doublet", "⟨S²⟩_in_ωB97M-V": 0.752}], "run_times": ["search over shapes, conformers and spins, with the learned potential OrbMol-v2, 2 runs (5 to 6 atoms): 14 to 19 s each on 4 vCPUs (AMD EPYC).", "PBE0-D3(BJ) relaxations and vibrations, in the DFT code, 3 runs (1 to 6 atoms): 4 to 855 s each on 4 vCPUs (AMD EPYC).", "single points in four functionals, with PBE0's charges and bond orders, in the DFT code, 3 runs (1 to 6 atoms): 3 to 67 s each on 4 vCPUs (AMD EPYC).", "PBE0 single points without and with spin–orbit coupling, in the DFT code, 3 runs (2 to 6 atoms): 3 to 35 s each on 4 vCPUs (AMD EPYC).", "CCSD(T) in a triple-zeta basis, and MP2 in a quadruple-zeta one, in the DFT code, 2 runs (5 to 6 atoms): 38 to 148 s each on 8 vCPUs (AMD EPYC).", "CCSD(T) in a triple-zeta basis, and MP2 in a quadruple-zeta one, in the DFT code (1 atoms): 4 s on 4 vCPUs (AMD EPYC).", "PBE0-D3(BJ) single points of the two unrelaxed fragments, in the DFT code (5 atoms): 9 s on 4 vCPUs (AMD EPYC)."]}